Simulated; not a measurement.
{"property": "capture of carriers at a defect's level", "host": "α-quartz SiO₂", "formula": "SiO2", "space_group": "P3_221", "defect": "an interstitial Pt", "symbol": "Pt_i", "level": "(-1/-2)", "method": "Every value is calculated by DFT, and not measured, in our plane-wave PAW DFT code. Each is under its method's name: the screened hybrid HSE06; DD-r²SCAN, which is r²SCAN with a share of 1/ε∞ = 0.417 of unscreened exact exchange; the middle-range hybrid HISS; or plain r²SCAN, whose gap is too narrow. The cell has 144 sites, on r²SCAN's lattice, with one mean-value k-point and smooth cutoffs centred on 510 eV (HSE06 and HISS) and 570 eV (DD-r²SCAN and r²SCAN). Each charge's start came from a search of many sites, shapes and spins in r²SCAN and HSE06. HSE06 relaxed those starts. To find two states that a downhill path joins, one charge's structure is then given the other charge and relaxed. Each method relaxed both states at those spins, and followed each along the line through the minima, with closed shells kept unpolarised. Lower electronic states were searched for at both minima's structures, and not at the other points. The points take a looser SCF tolerance than the default, which moved a test's energy by under 0.2 meV. Where the carrier leaves its orbital on the defect, the difference of the two curves is extended as a straight line. Levels have Kumagai and Oba's correction (Phys. Rev. B 89, 195205), and count from that method's own band edges. The ions beyond the cell are added, as a second vibration that a point charge displaces, to the relaxation energies, Huang–Rhys factors, light, barriers and cross-sections. Cross-sections follow Alkauskas, Yan and Van de Walle (Phys. Rev. B 90, 075202), on each method's anharmonic curves. All take HSE06's electron–phonon coupling with the bands within 26 meV of the edge, uncorrected for the cell's charge, and a point charge's Sommerfeld factor at HSE06's harmonic mean mass. That analysis is by our own code. There is no spin–orbit coupling, dispersion term, vibrational entropy or narrowing of the gap by vibrations.", "lab_check": {"result": "This kind missed most of the marks that were set before it was compared with measurements. Only its levels passed. The figures are HSE06's, mostly for Si, Ge and GaN, and no gate oxide or silicon nitride was checked.", "levels": "Passed in HSE06 and DD-r²SCAN, and missed in the other two. 55 of 57 were found, and missed by 0.13 eV on average (10% of the gap), and by up to 0.67. DD-r²SCAN's missed by 0.13, HISS's by 0.18 and r²SCAN's by 0.28. Differences within a host missed by 0.14 eV, which is 90% of their mean size, though those over 0.2 eV had the right sign in 93% of pairs. The only three in oxides (Ga₂O₃ and ZnO) were all about 0.4 eV too shallow (34 to 71% of their depth). HSE06's gaps of GaN and AlN are 8% too narrow, and the other hybrids' 5 to 16% too wide. Oxides' gaps may be further off.", "relaxation_energies": "Missed. 20 were too large by 0.17 eV on average (53% of the measured mean), as an offset and not a factor, and the other hybrids' were larger still. In GaN about 0.07 eV of that comes from how the measured ones are defined. Changes within a host were good to 28%, and those over 0.1 eV had the right sign in 96% of pairs. Ten phonon energies were 37% too low, largely as they leave out the ions beyond the cell.", "light": "Missed. All 16 energies were too low, by 0.45 eV on average (17%; DD-r²SCAN's missed by 12% and HISS's by 11%) and by up to 1.3 in ZnO, though changes over 0.2 eV within a host all had the right sign. Ten widths in GaN were within 11% on average, but their order was unreliable.", "cross_sections": "Missed badly. 30 of 44 got a value. The 16 that release under three times their relaxation energy were off by a median factor of 10, and by up to 10⁵. The other 14 were off by a median factor of about 6,000, and by up to 10¹⁰ or more, nearly all too low, as were all 7 at attractive centres.", "barriers": "Missed. The cross-sections' own had a value for only 11, which missed by 0.02 eV on average, or as much as their size. Of the 16 classical barriers on the curves, 8 were under 0.1 eV, and the rest were 0.12 to 2.3 eV. So a high barrier or a small cross-section here doesn't show that the real capture is slow."}, "known_error": "A random sample, of 69 levels of 25 defects, was repeated in HSE06 in a cell about twice as large, at one k-point. In gaps over 2 eV the levels moved by 0.3% of the gap on average, the relaxation energies by 1.5% of their mean and the barriers by 5% of theirs. In narrower gaps those were 1.3%, 7% and 27%, the last mostly in a few cases. Cross-sections typically moved under twofold, but at worst by over 10⁵ (in Ge). By the later, fuller set of those repeats, about one in nine distances between the minima, and one in seven Huang–Rhys factors, moved by 10% or more. Searching 26 crossings in all coordinates changed their barriers by about 20% of their mean, and lowered 5 by over 0.1 eV. In a small cell, VASP's HSE06 repeated 172 sums of the two relaxation energies to 0.3% of their mean in the wider gaps, and to 0.5% in the narrower. In one more it ended in another electronic state, and was 55% higher. A barrier that rests on an extended curve is rough. Searching 47 defects again, with three times the random moves, found a state that was over 0.1 eV lower at 5 of their 154 stable charges (3%), all in oxides.", "definitions": "Q is the mass-weighted distance along the straight line from the higher charge's minimum (x = 0) to the lower's (x = 1). A charge's relaxation energy is its energy at the other's structure above its own minimum. Its phonon energy is from the cell's curvature along Q about that minimum, and its Huang–Rhys factor counts the phonons in its relaxation. A barrier on the curves is the least classical energy at which the two states meet, with the carrier at its band's edge. Tunnelling or a crossing off the line can make a real activation energy far lower, and a repulsive centre's field adds to it. Marcus's is (released − λ)²/4λ, for the mean relaxation energy λ, where the two are within twofold. A capture is inverted if it releases more than the final charge's relaxation energy. Light's energies are vertical ones, between the level and that band's edge. They're given where they lie in the gap and both charges keep the carrier on the defect, and don't show that it glows. A width is at half height, for a Gaussian. It takes one vibration along the line for all those in the cell, and so is narrower than they would give wherever soft and stiff ones both take part. A cross-section is for direct capture by many phonons alone, into one final structure, and is the coefficient over √(3kT/m), with the density-of-states mass. It leaves out capture through excited or hydrogen-like states, other vibrations, Auger capture and light, so a real one can be far larger. The carrier is taken to be in its band, though many oxides trap holes by themselves. A host's atom between the sites, with an empty site beside it, has sometimes just swung aside by about 1 Å, with its bonds whole. A small v is a vacancy.", "notes_with_values_in_HSE06_unless_they_name_another_method": ["Some of these results are doubtful; see the notes after them."], "band_gap_eV": {"HSE06": 7.82, "DD-r²SCAN": 10.58, "HISS": 8.97, "r²SCAN": 6.61}, "level_above_valence_band_eV": {"HSE06": 6.15, "DD-r²SCAN": 8.18, "HISS": 7.11, "r²SCAN": 5.24}, "distance_between_the_minima_u½Å": {"HSE06": 5.95, "DD-r²SCAN": 6.75, "HISS": 6.38, "r²SCAN": 5.74}, "longest_move_of_an_atom_Å": {"HSE06": 0.33, "DD-r²SCAN": 0.38, "HISS": 0.35, "r²SCAN": 0.32}, "part_of_each_relaxation_energy_from_ions_beyond_the_cell_eV": 0.33, "states": [{"charge": -1, "net_spin_μB": 1, "structure_in_HSE06": "One Pt lies between the sites, with 1 Si at 2.20 Å and 4 O at 2.35 to 2.84 Å.", "relaxation_energy_eV": {"HSE06": 1.27, "DD-r²SCAN": 1.49, "HISS": 1.44, "r²SCAN": 1.23}, "phonon_energy_meV": {"HSE06": 17, "DD-r²SCAN": 17, "HISS": 18, "r²SCAN": 17}, "Huang_Rhys_factor": {"HSE06": 59.0, "DD-r²SCAN": 69.0, "HISS": 66.0, "r²SCAN": 55.0}}, {"charge": -2, "net_spin_μB": 0, "structure_in_HSE06": "One O lies between the sites, with 2 Si at 1.66 to 1.75 Å. One Pt lies between the sites, with 2 Si at 2.23 to 2.38 Å and 3 O at 2.32 to 2.80 Å. A 2-fold site of O is empty, 1.03 Å from the O and 1.81 Å from the Pt. Those two atoms are 2.80 Å apart.", "relaxation_energy_eV": {"HSE06": 1.86, "DD-r²SCAN": 2.0, "HISS": 1.97, "r²SCAN": 1.82}, "phonon_energy_meV": {"HSE06": 24, "DD-r²SCAN": 23, "HISS": 24, "r²SCAN": 24}, "Huang_Rhys_factor": {"HSE06": 67.0, "DD-r²SCAN": 74.0, "HISS": 71.0, "r²SCAN": 64.0}}], "electron_capture": {"reaction": "Pt_i(-1) + e⁻ → Pt_i(-2)", "centre": "repulsive", "energy_released_eV": {"HSE06": 1.67, "DD-r²SCAN": 2.4, "HISS": 1.87, "r²SCAN": 1.36}, "barrier_on_the_curves_eV": {"HSE06": 0.01, "DD-r²SCAN": 0.03, "HISS": 0.0, "r²SCAN": 0.03}, "Marcus's_barrier_eV": {"HSE06": 0.0, "DD-r²SCAN": 0.06, "HISS": 0.0, "r²SCAN": 0.0}, "emitted_light_eV": {"DD-r²SCAN": 0.4}, "absorbed_light_that_frees_the_carrier_eV": {"HSE06": 2.94, "DD-r²SCAN": 3.88, "HISS": 3.31, "r²SCAN": 2.59}, "doubts_on_the_cross_section": "A point charge overstates the repulsion of so heavy or weakly screened a carrier.", "direct_multiphonon_cross_section_at_300_K_cm²": {"HSE06": 2.5e-18, "DD-r²SCAN": 2.1e-18, "HISS": 3.4e-18, "r²SCAN": 1e-18}, "its_range_among_the_hybrids_in_decades": 0.2, "in_HSE06": {"coupling_eV_per_u½Å": 0.045, "coupling_taken_at": "Pt_i(-2)", "Sommerfeld_factor_at_300_K": 3.5e-05, "coefficient_at_300_K_cm³_per_s": 4.2e-11, "cross_section_cm²": {"150 K": 1.3e-19, "450 K": 9.2e-18}, "its_activation_energy_near_300_K_eV": 0.09}}, "hole_capture": {"reaction": "Pt_i(-2) + h⁺ → Pt_i(-1)", "centre": "attractive", "energy_released_eV": {"HSE06": 6.15, "DD-r²SCAN": 8.18, "HISS": 7.11, "r²SCAN": 5.24}, "barrier_on_the_curves_eV": {"HSE06": "over 2.5", "DD-r²SCAN": "over 2.5", "HISS": "over 2.5", "r²SCAN": "over 2.5"}, "Marcus's_barrier_eV": {"HSE06": "over 2.5", "DD-r²SCAN": "over 2.5", "HISS": "over 2.5", "r²SCAN": 2.28}, "emitted_light_eV": {"HSE06": 4.89, "DD-r²SCAN": 6.7, "HISS": 5.66, "r²SCAN": 4.02}, "its_width_at_0_K_eV": {"HSE06": 0.53, "DD-r²SCAN": 0.54, "HISS": 0.54, "r²SCAN": 0.53}, "absorbed_light_that_frees_the_carrier_eV": {"DD-r²SCAN": 10.18}, "doubts_on_the_cross_section": "In HSE06 the capture releases over three times its relaxation energy, where one vibration gives far too little, and other routes usually take over. An attractive centre often captures much faster through its hydrogen-like states.", "direct_multiphonon_cross_section_at_300_K_cm²": {"HSE06": "under 1e-24", "DD-r²SCAN": "under 1e-24", "HISS": "under 1e-24", "r²SCAN": "under 1e-24"}, "in_HSE06": {"coupling_eV_per_u½Å": 0.0041, "coupling_taken_at": "Pt_i(-1)", "Sommerfeld_factor_at_300_K": 130.0}}, "agreement_between_methods": {"the_level_lies": {"in the gap's upper half": "HSE06, DD-r²SCAN, HISS and r²SCAN"}, "the_lower_barrier_on_the_curves_is": {"the electron's": "HSE06, DD-r²SCAN, HISS and r²SCAN"}, "the_electron's_capture_is": {"not inverted": "HSE06, HISS and r²SCAN", "inverted": "DD-r²SCAN"}, "the_hole's_capture_is": {"inverted": "HSE06, DD-r²SCAN, HISS and r²SCAN"}, "range_of_λ_among_the_hybrids_as_percent_of_its_mean": 11}, "atoms_in_HSE06": {"orbital_that_takes_the_carrier": "By Löwdin's projections at x = 0.5 and one k-point, which can make like atoms differ, it has 55% on Pt1 (mostly s), 13% on O1 (mostly p), 8% on Si1 (mostly p) and 6% on O2 (mostly p), and 1% on the half of the atoms that is furthest from the defect.", "bonds_and_near_distances_that_change_most_Å_from_-1_to_-2": ["Si2–Pt1 2.950 → 2.380", "O1–Pt1 2.351 → 2.762", "Si2–O5 1.647 → 1.751", "O4–Si2 1.630 → 1.692", "Si2–O2 1.606 → 1.660", "O3–Si2 1.634 → 1.687"], "columns": "atom | place at x = 0, in Å from the defect's middle | move to x = 1, in Å | moments at x = 0 and 1, in μB | Bader charges likewise", "nearest_atoms": ["Pt1 | 0.00 0.00 0.00 | -0.26 0.12 0.16 | 0.54 0.00 | -0.71 -1.28", "Si1 | 1.24 1.77 0.40 | 0.01 -0.03 -0.07 | 0.06 0.00 | 3.17 3.14", "O1 | 1.76 0.98 -1.21 | 0.16 0.10 -0.02 | 0.17 0.00 | -1.54 -1.65", "O2 | 0.50 2.01 1.94 | 0.12 0.08 0.00 | 0.04 0.00 | -1.66 -1.65", "Si2 | -1.05 1.68 2.19 | 0.12 -0.18 -0.20 | 0.03 0.00 | 3.31 3.22", "O3 | -1.50 0.21 2.75 | -0.03 -0.07 0.04 | 0.03 0.00 | -1.69 -1.68", "O4 | -2.13 2.11 1.05 | -0.06 0.07 0.04 | 0.01 0.00 | -1.68 -1.67", "O5 | -1.32 2.71 3.44 | 0.07 -0.17 -0.09 | 0.00 0.00 | -1.67 -1.66", "O6 | -1.12 4.93 4.67 | -0.08 -0.21 0.05 | 0.00 0.00 | -1.68 -1.68"]}, "curves_in_HSE06": {"columns": "x | Q in u½Å | the cell's energy in eV above its own minimum, of Pt_i(-1) | of Pt_i(-2). Brackets mark a point that the curve leaves out, as one charge's electrons are changing their state there or before it, and a dash one that wasn't obtained.", "points": ["-1.20 | -7.15 | 2.630 | –", "-0.93 | -5.54 | 1.435 | (4.462)", "-0.65 | -3.89 | 0.638 | (3.469)", "-0.37 | -2.22 | 0.186 | 2.580", "0.00 | 0.00 | 0.000 | 1.530", "0.25 | 1.49 | 0.065 | 0.940", "0.50 | 2.97 | 0.241 | 0.463", "0.75 | 4.46 | 0.519 | 0.130", "1.00 | 5.95 | 0.934 | 0.000", "1.27 | 7.54 | 1.642 | 0.195", "1.46 | 8.68 | 2.411 | 0.637", "1.65 | 9.83 | 3.517 | 1.442", "1.84 | 10.92 | 4.984 | 2.650"]}, "host_crystal": {"primitive_cell_Å": ["4.9192 0.0000 0.0000", "-2.4596 4.2602 0.0000", "0.0000 0.0000 5.4160"], "supercell_matrix": [[-2, 1, 0], [-2, -3, 0], [2, 1, 2]], "nearest_image_Å": 13, "means_over_directions_in_r²SCAN": {"optical_permittivity": 2.4, "static_permittivity": 4.5, "mean_longitudinal_optical_phonon_meV": 124}, "masses_of_one_band_and_valley_in_HSE06": {"electron": {"density_of_states": 0.49, "harmonic_mean": 0.49}, "hole": {"density_of_states": 4.2, "harmonic_mean": 3.0}}}, "notes_on_the_results": {"notes_with_values_in_HSE06_unless_they_name_another_method": ["Pt_i(-1) is never the lowest charge (a negative U), by at least 0.45 eV: 0 and -2 are equal at 5.99 eV from the valence band's edge.", "This Pt_i(-2) lies 0.61 eV above the lowest that was found at that charge, and so is metastable. The level between the two charges' lowest states is at 5.54 eV from the valence band's edge.", "A level that involves a strongly relaxed state can depend on the cell. "]}, "run_times": ["HSE06 relaxation and search for lower electronic states in our DFT code, 4 runs (145 atoms): 21 to 35 s each on one H200.", "HSE06 in our DFT code: both charges' relaxations, the points of both curves, and the searches for lower electronic states (145 atoms): 189 s on one H200.", "HSE06 relaxation of the perfect supercell, and band edges in the primitive cell, in our DFT code (144 atoms): 15 s on one H200.", "HSE06 electron–phonon couplings with the band edges in our DFT code (145 atoms): 110 s on one H200.", "DD-r²SCAN in our DFT code: both charges' relaxations, the points of both curves, and the searches for lower electronic states (145 atoms): 254 s on one H200.", "DD-r²SCAN relaxation of the perfect supercell, and band edges in the primitive cell, in our DFT code (144 atoms): 16 s on one H200.", "HISS in our DFT code: both charges' relaxations, the points of both curves, and the searches for lower electronic states (145 atoms): 193 s on one H200.", "HISS relaxation of the perfect supercell, and band edges in the primitive cell, in our DFT code (144 atoms): 24 s on one H200.", "r²SCAN in our DFT code: both charges' relaxations, the points of both curves, and the searches for lower electronic states (145 atoms): 590 s on 32 vCPUs (AMD EPYC).", "r²SCAN relaxation of the perfect supercell, and band edges in the primitive cell, in our DFT code (144 atoms): 10 s on 32 vCPUs (AMD EPYC)."]}